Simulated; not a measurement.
{"formula": "KAlH4P4O14", "space_group": "P-1", "property": "phonon spectrum", "method": {"name": "harmonic phonons by finite displacements in r²SCAN+rVV10", "program": "The DFT code for the forces and phonopy 4.13 for the interpolation, with our own scripts for the force constants and sums", "known_error": "In our tests of r²SCAN on insulators without moments, the highest optical frequency at Γ, without any longitudinal shift, was typically 1.3% from the measured one (91 crystals) and the entropy at 298 K 1.2% (62), with nine in ten within about 6 and 4%, but one soft polar mode was 30% too low."}, "notes": ["The force constants are from frozen waves at 8 distinct wavevectors, on a superlattice that is at least 9 Å across.", "The LO–TO splitting is from Born charges and ε∞ found by perturbation theory with r²SCAN.", "The optical frequencies at Γ are without the shift of the longitudinal modes.", "The sums over the modes are given whether or not the crystal survives to each temperature, and leave out anharmonicity and thermal expansion.", "An instability between the calculated wavevectors could be missed, as could a weak one to a uniform strain.", "The Debye temperature is that of a Debye spectrum with the same mean frequency, and can lie far from the usual one, which rests on the sound waves.", "The dispersion's lines are in the reciprocal axes of the conventional cell, and run from Γ up to the wave that doubles the primitive cell. A point with * is interpolated, which is least sure for the lowest branches, and can make a real mode imaginary. At ζ = 0 the longitudinal modes have their shift for that direction. On a superlattice under 10 Å across, a low mode with * can be off by half or more, as one was in our test of HfVGe. Here the interpolation may well make the lowest modes too soft.", "Wavevectors q are in the reciprocal axes of the conventional cell.", "The remaining notes are on the crystal's structure and ground state.", "The gap in r²SCAN+rVV10 is typically 20 to 30% too narrow, by our tests."], "caution": "Some of these results are doubtful; see the notes after them.", "values": {"has_imaginary_modes": false, "highest_frequency_cm-1": 3037, "optical_frequencies_at_gamma_cm-1": [76, 81, 98, 98, 117, 156, 156, 177, 178, 184, 209, 229, 244, 246, 252, 266, 286, 293, 301, 303, 326, 332, 356, 360, 377, 390, 398, 417, 470, 477, 495, 513, 521, 525, 534, 547, 549, 575, 614, 617, 618, 739, 762, 764, 803, 920, 922, 945, 955, 985, 995, 1016, 1017, 1075, 1093, 1107, 1116, 1157, 1164, 1191, 1216, 1221, 1243, 1299, 1345, 2702, 2717, 2838, 2948], "highest_longitudinal_frequency_at_gamma_cm-1": 3037, "frequencies_at_zone_boundary_cm-1": {"q = (1/2, 1/2, 0)": [36, 81, 89, 108, 112, 115, 133, 138, 146, 157, 164, 167, 202, 216, 224, 231, 261, 272, 280, 287, 302, 306, 317, 322, 327, 331, 362, 372, 386, 393, 412, 440, 457, 500, 514, 523, 525, 542, 556, 574, 585, 605, 609, 635, 740, 761, 769, 794, 914, 918, 960, 964, 987, 999, 1007, 1013, 1081, 1093, 1095, 1143, 1168, 1182, 1196, 1198, 1234, 1284, 1310, 1348, 2709, 2743, 2849, 2939], "q = (0, 1/2, 0)": [48, 64, 68, 78, 97, 106, 117, 128, 151, 162, 164, 167, 197, 206, 211, 213, 245, 263, 277, 287, 292, 294, 306, 334, 337, 353, 358, 374, 392, 400, 416, 475, 484, 501, 504, 530, 538, 538, 542, 549, 586, 615, 627, 642, 734, 764, 770, 804, 925, 929, 950, 978, 985, 1008, 1022, 1047, 1077, 1091, 1110, 1135, 1160, 1176, 1198, 1210, 1237, 1238, 1299, 1344, 2728, 2729, 2840, 2969], "q = (0, 0, 1/2)": [54, 61, 74, 83, 92, 95, 116, 120, 129, 147, 150, 171, 192, 192, 228, 230, 258, 261, 268, 287, 290, 314, 315, 320, 344, 352, 358, 376, 392, 403, 417, 459, 496, 503, 514, 516, 533, 543, 549, 566, 576, 608, 613, 629, 742, 761, 765, 801, 921, 924, 950, 950, 989, 989, 1014, 1015, 1082, 1091, 1127, 1140, 1152, 1181, 1212, 1222, 1236, 1242, 1324, 1345, 2704, 2720, 2838, 3019], "q = (1/2, 0, 1/2)": [57, 71, 76, 98, 105, 110, 116, 131, 138, 151, 167, 183, 196, 219, 230, 241, 259, 265, 286, 291, 306, 307, 324, 324, 332, 337, 357, 374, 389, 394, 415, 426, 462, 500, 502, 525, 525, 540, 562, 572, 585, 598, 602, 642, 753, 753, 771, 800, 918, 925, 936, 958, 990, 1001, 1008, 1015, 1059, 1092, 1106, 1138, 1165, 1175, 1194, 1206, 1235, 1292, 1310, 1347, 2713, 2754, 2854, 2930], "q = (0, 1/2, 1/2)": [65, 66, 78, 78, 97, 105, 116, 125, 137, 152, 160, 163, 171, 216, 226, 240, 245, 261, 263, 286, 287, 308, 319, 324, 329, 352, 362, 379, 389, 402, 416, 459, 480, 484, 511, 535, 537, 543, 552, 557, 591, 611, 623, 627, 734, 763, 770, 801, 925, 931, 953, 972, 982, 997, 1012, 1017, 1068, 1107, 1118, 1151, 1177, 1179, 1191, 1204, 1228, 1253, 1304, 1344, 2711, 2747, 2843, 2957], "q = (1/2, 0, 0)": [66, 84, 88, 96, 108, 114, 124, 129, 146, 153, 166, 182, 185, 206, 234, 235, 250, 260, 279, 295, 306, 308, 322, 327, 328, 341, 352, 380, 384, 396, 418, 448, 468, 477, 521, 530, 535, 542, 547, 576, 576, 597, 613, 631, 739, 762, 773, 799, 918, 925, 934, 958, 984, 1003, 1012, 1014, 1075, 1087, 1106, 1119, 1179, 1189, 1191, 1201, 1230, 1290, 1312, 1347, 2707, 2767, 2856, 2931], "q = (1/2, 1/2, 1/2)": [73, 80, 83, 108, 117, 120, 125, 127, 151, 159, 175, 184, 189, 210, 212, 236, 249, 267, 274, 293, 302, 311, 320, 324, 332, 335, 346, 379, 390, 392, 416, 426, 475, 477, 523, 528, 538, 546, 547, 571, 580, 598, 608, 642, 752, 753, 770, 794, 914, 918, 955, 966, 991, 996, 1006, 1013, 1075, 1084, 1103, 1131, 1175, 1189, 1194, 1201, 1235, 1279, 1314, 1346, 2709, 2739, 2850, 2933]}, "dispersion_cm-1": {"(ζ, 0, 0)": {"ζ = 0": [0, 0, 0, 76, 82, 98, 100, 117, 156, 157, 177, 178, 184, 212, 229, 244, 246, 262, 266, 286, 293, 301, 303, 327, 336, 356, 360, 382, 390, 416, 417, 477, 480, 498, 513, 521, 534, 547, 549, 554, 575, 615, 618, 619, 739, 762, 764, 809, 920, 932, 945, 955, 985, 998, 1016, 1017, 1075, 1099, 1107, 1128, 1157, 1178, 1211, 1221, 1243, 1247, 1314, 1345, 2717, 2797, 2838, 2949], "ζ = 1/4*": [53, 61, 69, 81, 102, 104, 116, 125, 145, 160, 174, 178, 200, 207, 220, 230, 244, 261, 273, 288, 296, 305, 310, 330, 336, 352, 357, 384, 385, 412, 420, 444, 475, 484, 521, 525, 535, 542, 554, 565, 583, 608, 611, 625, 739, 762, 768, 805, 918, 928, 941, 955, 986, 1000, 1013, 1016, 1076, 1091, 1107, 1124, 1169, 1186, 1201, 1206, 1228, 1281, 1310, 1346, 2710, 2778, 2854, 2938], "ζ = 1/2": [66, 84, 88, 96, 108, 114, 124, 129, 146, 153, 166, 182, 185, 206, 234, 235, 250, 260, 279, 295, 306, 308, 322, 327, 328, 341, 352, 380, 384, 396, 418, 448, 468, 477, 521, 530, 535, 542, 547, 576, 576, 597, 613, 631, 739, 762, 773, 799, 918, 925, 934, 958, 984, 1003, 1012, 1014, 1075, 1087, 1106, 1119, 1179, 1189, 1191, 1201, 1230, 1290, 1312, 1347, 2707, 2767, 2856, 2931]}, "(0, ζ, 0)": {"ζ = 0": [0, 0, 0, 76, 82, 98, 98, 118, 156, 158, 177, 179, 184, 210, 229, 244, 247, 266, 267, 288, 293, 301, 304, 326, 333, 356, 360, 377, 391, 398, 417, 477, 479, 497, 513, 521, 530, 534, 547, 553, 595, 617, 618, 644, 740, 762, 764, 808, 920, 935, 945, 975, 985, 1012, 1016, 1051, 1075, 1107, 1109, 1120, 1157, 1177, 1209, 1217, 1221, 1243, 1300, 1345, 2717, 2736, 2838, 2981], "ζ = 1/4*": [29, 40, 72, 76, 87, 93, 101, 125, 154, 162, 168, 177, 187, 209, 220, 231, 247, 261, 276, 287, 291, 299, 305, 331, 334, 355, 359, 376, 391, 399, 416, 475, 482, 499, 510, 525, 533, 536, 546, 550, 590, 616, 623, 643, 737, 763, 767, 806, 922, 932, 948, 976, 985, 1010, 1018, 1049, 1076, 1097, 1110, 1129, 1158, 1177, 1203, 1213, 1229, 1242, 1299, 1345, 2721, 2734, 2839, 2975], "ζ = 1/2": [48, 64, 68, 78, 97, 106, 117, 128, 151, 162, 164, 167, 197, 206, 211, 213, 245, 263, 277, 287, 292, 294, 306, 334, 337, 353, 358, 374, 392, 400, 416, 475, 484, 501, 504, 530, 538, 538, 542, 549, 586, 615, 627, 642, 734, 764, 770, 804, 925, 929, 950, 978, 985, 1008, 1022, 1047, 1077, 1091, 1110, 1135, 1160, 1176, 1198, 1210, 1237, 1238, 1299, 1344, 2728, 2729, 2840, 2969]}, "(0, 0, ζ)": {"ζ = 0": [0, 0, 0, 76, 81, 98, 98, 121, 156, 157, 177, 178, 184, 210, 229, 244, 251, 258, 266, 288, 293, 301, 307, 327, 332, 356, 360, 379, 390, 398, 417, 477, 484, 504, 513, 521, 534, 538, 547, 553, 575, 615, 618, 629, 742, 762, 764, 803, 920, 925, 945, 955, 985, 999, 1016, 1017, 1075, 1107, 1109, 1137, 1157, 1175, 1209, 1221, 1242, 1243, 1324, 1345, 2707, 2717, 2838, 3021], "ζ = 1/4*": [31, 47, 60, 73, 87, 94, 101, 117, 149, 154, 169, 171, 186, 208, 222, 238, 256, 260, 266, 288, 292, 305, 313, 326, 335, 356, 358, 378, 392, 400, 417, 466, 492, 505, 514, 518, 532, 541, 550, 558, 576, 612, 615, 629, 742, 762, 765, 802, 920, 924, 946, 954, 986, 996, 1015, 1016, 1078, 1096, 1121, 1138, 1155, 1178, 1209, 1222, 1239, 1242, 1324, 1345, 2705, 2718, 2838, 3020], "ζ = 1/2": [54, 61, 74, 83, 92, 95, 116, 120, 129, 147, 150, 171, 192, 192, 228, 230, 258, 261, 268, 287, 290, 314, 315, 320, 344, 352, 358, 376, 392, 403, 417, 459, 496, 503, 514, 516, 533, 543, 549, 566, 576, 608, 613, 629, 742, 761, 765, 801, 921, 924, 950, 950, 989, 989, 1014, 1015, 1082, 1091, 1127, 1140, 1152, 1181, 1212, 1222, 1236, 1242, 1324, 1345, 2704, 2720, 2838, 3019]}}, "density_of_states": {"bin_width_cm-1": 200, "percent_of_modes": [18, 23, 16, 9, 9, 12, 7, 0, 0, 0, 0, 0, 0, 3, 3, 0]}, "mean_frequency_cm-1": 704, "mean_frequency_by_element_cm-1": {"K": 127, "Al": 418, "H": 1561, "P": 647, "O": 537}, "debye_temperature_of_the_mean_frequency_K": 1350, "widest_gap_cm-1": 1354, "branch_groups": [{"branches": 27, "range_cm-1": [0, 362], "kinetic_energy_percent": {"O": 70, "P": 15, "K": 11}}, {"branches": 17, "range_cm-1": [372, 648], "kinetic_energy_percent": {"O": 69, "P": 16, "Al": 12}}, {"branches": 3, "range_cm-1": [733, 773], "kinetic_energy_percent": {"O": 35, "H": 32, "P": 31}}, {"branches": 1, "range_cm-1": [794, 822], "kinetic_energy_percent": {"H": 92}}, {"branches": 18, "range_cm-1": [914, 1292], "kinetic_energy_percent": {"O": 54, "P": 23, "H": 23}}, {"branches": 1, "range_cm-1": [1299, 1331], "kinetic_energy_percent": {"H": 74, "O": 15, "P": 11}}, {"branches": 1, "range_cm-1": [1344, 1348], "kinetic_energy_percent": {"H": 91}}, {"branches": 2, "range_cm-1": [2702, 2815], "kinetic_energy_percent": {"H": 92}}, {"branches": 1, "range_cm-1": [2837, 2861], "kinetic_energy_percent": {"H": 92}}, {"branches": 1, "range_cm-1": [2930, 3037], "kinetic_energy_percent": {"H": 93}}], "zero_point_energy_meV_per_atom": 130.9, "vibrational_free_energy_meV_per_atom": {"50 K": 131, "100 K": 130, "200 K": 123, "298 K": 112, "600 K": 51, "1000 K": -77}, "vibrational_entropy_J_per_K_mol_atoms": {"50 K": 1.0, "100 K": 3.4, "200 K": 8.7, "298 K": 13.4, "600 K": 25.1, "1000 K": 35.8}, "isochoric_heat_capacity_J_per_K_mol_atoms": {"50 K": 2.1, "100 K": 5.2, "200 K": 10.2, "298 K": 13.7, "600 K": 19.4, "1000 K": 22.2}, "isochoric_specific_heat_at_298_K_J_per_g_K": 0.784, "mean_on_site_force_constant_N_per_m": {"K": 45, "Al": 321, "H": 190, "P": 1065, "O": 420}, "rms_displacement_along_one_axis_at_298_K_Å": null, "rms_displacement_along_one_axis_at_0_K_Å": null, "rms_displacement_by_axis_at_298_K_Å": null}, "structure": {"cell": {"a": 4.849, "b": 7.377, "c": 7.648, "alpha": 82.54, "beta": 84.25, "gamma": 74.63}, "sites": [["K", "1a", 0, 0, 0], ["Al", "1c", 0, 0.5, 0], ["H", "2i", 0.1224, 0.7878, 0.4156], ["H", "2i", 0.3093, 0.9965, 0.616], ["P", "2i", 0.3156, 0.2368, 0.3175], ["P", "2i", 0.4214, 0.6085, 0.2294], ["O", "2i", 0.1667, 0.2779, 0.1478], ["O", "2i", 0.1638, 0.1614, 0.4794], ["O", "2i", 0.2483, 0.629, 0.0709], ["O", "2i", 0.2644, 0.4111, 0.8129], ["O", "2i", 0.3054, 0.7807, 0.3364], ["O", "2i", 0.3696, 0.4319, 0.3606], ["O", "2i", 0.3817, 0.8982, 0.7174]], "relaxed_in": "r²SCAN+rVV10", "starting_structure": "a calculated one from the Materials Project"}, "ground_state": {"method": "r²SCAN+rVV10", "program": "dft", "energy_above_hull_meV_per_atom": 0, "magnetic_order": "none"}, "notes_on_the_results": {"notes": ["No mode is imaginary at the wavevectors that were calculated. Between them the interpolation dips to 7i cm⁻¹ in a few modes, which is probably its own error. Calculated directly at q = (1/8, 0, −1/8), where it gave 7i, the lowest mode is 23 cm⁻¹.", "The zone's boundary is listed only where a wave doubles the cell. The softest mode there has 73% of its kinetic energy on O and 18% on P. O moves furthest.", "The displacements are unsettled and may be far off, and the sums at 50 to 200 K are less sure than the rest, since they rest on the longest waves, which the interpolation makes too soft."]}, "run_times": {"this_property": ["r²SCAN+rVV10 single point, 379 runs: from 5 s (24 atoms, 48 k-points) to 78 s (192 atoms, 9 k-points) on 16 vCPUs (AMD EPYC), summing to 2.0 h.", "r²SCAN DFPT permittivity and Born charges with their ground state (24 atoms, 40 k-points, further k-points of its own for the field's response): 21 s on 16 vCPUs (AMD EPYC).", "phonopy, phonon spectrum and thermal properties from given force constants (24 atoms): 13 s on 4 vCPUs (AMD EPYC).", "phonopy, phonon density of states from given force constants (24 atoms): 7 s on 4 vCPUs (AMD EPYC).", "phonopy, phonon dispersion from given force constants (24 atoms): 2 s on 4 vCPUs (AMD EPYC).", "Together these used 32 vCPU-hours."]}}